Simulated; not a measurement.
{"formula": "CrGe2", "space_group": "Pnma", "property": "magnetic moments under pressure", "method": {"name": "r²SCAN, from cells of slightly less and more volume with the shape and atoms relaxed, at 0 K", "program": "dft", "known_error": "In our tests of r²SCAN on three strongly magnetic metals, the net moment's fall with pressure was within 12% of the measured one in two of them, but three times too small in YFe₂, and in 29 crystals whose d ln m/d ln V was 1 or more, another meta-GGA found no magnetic order in half, and typically differed by a factor of two in the rest."}, "notes": ["r²SCAN can give V, Cr or Mn moments that are too large, or that the real metal lacks, and may then make it far too soft. In one test, on ten metals in which a third or more of the atoms were of those elements and had at least 1 μB, three bulk moduli were 24 to 43% below the measured ones, and the rest within 18%.", "The remaining notes are on the crystal's structure and ground state.", "r²SCAN puts the magnetic metals Cr, Fe and Co too low in energy beside many of their compounds, so one that has been made can seem unstable, most of all where that element is among its competing phases.", "r²SCAN can give a metal moments that are too large, or that the real one lacks, and can choose the wrong order.", "r²SCAN's large moments on Cr made several metals' volumes over 5% too large in our tests."], "caution": "The crystal's structure or ground state is in some doubt; see the notes after the results.", "structure": {"cell": {"a": 6.263, "b": 3.538, "c": 8.399}, "sites": [["Cr", "4c", 0.2477, 0.25, 0.172], ["Ge", "4c", 0.3629, 0.25, 0.4591], ["Ge", "4c", 0.4359, 0.25, 0.8647]], "relaxed_in": "r²SCAN", "starting_structure": "a guess, made by putting other elements into another crystal's structure, and relaxing or resizing it with learned potentials"}, "values": {"log_moment_slope_with_log_volume": 1.96, "hydrostatic_bulk_modulus_GPa": 77.3}, "ground_state": {"method": "r²SCAN", "program": "dft", "energy_above_hull_meV_per_atom": 133, "magnetic_order": "antiferromagnetic"}, "notes_on_the_results": {"notes": ["With 2% less and more volume (steps of 0.02 in ln V), and the shape and atoms relaxed, in the same magnetic order, the pressure changes by +1.61 and −1.48 GPa, which is a bulk modulus of 77.3 GPa. Each 1% of volume changes a by 0.35%, b by 0.35% and c by 0.30%.", "The integral of the spin density's size, which is 1.07 μB per atom, changes by −4.05% when squeezed and by +3.77% when stretched, so d ln m/d ln V is 1.96.", "The remaining notes are on the crystal's structure and ground state.", "Learned potentials relaxed some other structures of this formula and put them higher, and DFT didn't calculate them, so one may still be lower."]}, "run_times": {"this_property": ["r²SCAN relaxation in a fixed cell, 6 runs (12 atoms, 490 k-points, spin-polarised): from 41 s to 78 s (both of those: 4 steps) on 16 vCPUs, summing to 5.8 min."]}}